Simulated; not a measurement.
{"material": "In(101) on ThO₂(111) (fluorite structure)", "family": "metal films on oxides and halides", "design": {"metal": "In(101)", "substrate": "ThO2(111)"}, "interface": "In(101) on ThO₂(111) (fluorite structure)", "metal_structure": "body-centred tetragonal", "model": "A clean film on a clean face, at 0 K. It is strained to a common cell with at least six of its atoms to a layer, and never to a smaller one or a multiple of that, even where the two lattices match, so it usually meets the face at many different sites. The work of adhesion is the work to part them, or twice the metal's surface energy if that is less. The contact angle follows from it by the Young–Dupré equation.", "method": "r²SCAN+rVV10 with PAW at 450 eV, in the DFT code. The learned potential PET-MAD searched for the face's reconstruction and the film's placing, and DFT relaxed the lowest that it found, with the ceramic's lower half held and the film's outer layers rigid. There is no dipole correction. Each material's crystal and surface energy, and an insulator's band edges, were calculated once beforehand, and aren't among this design's timed runs.", "check_against_measurements": {"summary": "The work of adhesion was compared with published wetting, mostly read at second hand (Harding 1970, Ogino 1973, Li 1992, Gladkikh 2015, and others). Nearly all is of liquid drops, whose works were divided by 0.78, the median ratio of the liquids' measured tensions to the calculated surface energies. On 46 pairs, changes were 0.73 J/m² off, against 0.84 for predicting none, but changes of substrate alone were no better than predicting none, and Fe, Co and Ni on silica came out about 1 J/m² too low. So the least change is supported only for a change of metal. A single contact angle, fitted to all pairs, does better, at 0.60. Pairs that reacted in the laboratory were left out, though some are allowed here, such as Ti on MgO. The angle was not scored, and the height and the barrier are unchecked. Three pairs that were found later, on Y₂O₃ and BaTiO₃, were missed by 0.4 to 0.6 J/m², and leave those figures nearly as they are. Only 16 of the listed crystals were compared, so the rest are unchecked, as are films of Sb, Bi and compounds.", "properties": {"work of adhesion": {"bar": "missed, with an error in a change of 0.73 J/m² where at most 0.45 was allowed, and 73% of signs right where 80% were needed", "least_change_taken_as_resolved": "0.8 J/m²"}}, "failed": {"a work of adhesion's change between two substrates": "an error in a change of 0.68 J/m², against a bar of 0.45 and 0.60 for predicting no change"}}, "caution": "Some of these results are doubtful; see the notes after them.", "work_of_adhesion_J_per_m2": 0.56, "work_to_part_J_per_m2": 0.56, "work_to_part_before_sides_relax_J_per_m2": 0.69, "work_to_part_by_PET_MAD_J_per_m2": 0.24, "given_back_as_sides_relax_J_per_m2": {"film": 0.09, "ceramic": 0.04}, "contact_angle_degrees": 85, "metal_surface_energy_J_per_m2": 0.52, "ceramic_surface_energy_mean_of_both_faces_J_per_m2": 1.17, "first_layer_above_highest_ceramic_atom_angstrom": 2.68, "first_layer_to_nearest_ceramic_atom": {"In–O": {"least_angstrom": 2.37, "mean_angstrom": 3.08, "film_atoms": 13, "film_atoms_near_the_least": 5, "near_means_within_angstrom": 0.35}, "In–Th": {"least_angstrom": 3.65, "mean_angstrom": 3.78, "film_atoms": 13, "film_atoms_near_the_least": 13, "near_means_within_angstrom": 0.35}}, "in_the_top_angstrom_of_a_cell_of_the_bare_face": "1 O and 1 Th", "area_angstrom2": 121.6, "film_principal_strains": [0.0182, -0.0325], "angle_as_laid_between_film_shortest_in_plane_bond_and_face_shortest_repeat_degrees": 13.9, "k_mesh": [3, 3, 1], "electron_barrier_with_HSE06_edges_eV": 2.14, "ceramic_HSE06_gap_on_its_mesh_eV": 6.26, "barrier_range_over_the_middle_atoms_eV": 0.2, "barrier_definition": "The bulk's HSE06 conduction edge, lined up on the electrostatic potential at the slab's middle atoms, less the slab's r²SCAN+rVV10 Fermi level. The range is the span of those atoms' line-ups. That span is between single sites of a thin, relaxed slab, and isn't the mean's error. In 173 test designs the innermost atoms alone moved the mean by at most about 0.25 eV.", "bulk_HSE06_and_r2SCAN_edges_seconds_on_16_CPUs": 8, "structure_relaxed_by_PET_MAD": {"cell_angstrom": [[5.926, 10.264, 0.0], [-11.852, 0.0, 0.0], [0.0, 0.0, 30.015]], "elements": ["O", "O", "O", "O", "O", "O", "O", "O", "O", "Th", "Th", "Th", "Th", "Th", "Th", "Th", "Th", "Th", "O", "O", "O", "O", "O", "O", "O", "O", "O", "O", "O", "O", "O", "O", "O", "O", "O", "O", "Th", "Th", "Th", "Th", "Th", "Th", "Th", "Th", "Th", "O", "O", "O", "O", "O", "O", "O", "O", "O", "O", "O", "O", "O", "O", "O", "O", "O", "O", "Th", "Th", "Th", "Th", "Th", "Th", "Th", "Th", "Th", "O", "O", "O", "O", "O", "O", "O", "O", "O", "In", "In", "In", "In", "In", "In", "In", "In", "In", "In", "In", "In", "In", "In", "In", "In", "In", "In", "In", "In", "In", "In", "In", "In", "In", "In", "In", "In", "In", "In", "In", "In", "In", "In", "In", "In", "In", "In", "In", "In", "In", "In", "In", "In", "In", "In", "In", "In", "In", "In", "In", "In"], "positions_angstrom": [[-3.952, 2.282, 5.5], [-1.977, 5.703, 5.5], [-0.001, 9.124, 5.5], [-0.001, 2.282, 5.5], [1.974, 5.703, 5.5], [3.949, 9.124, 5.5], [-7.902, 2.282, 5.5], [-5.927, 5.703, 5.5], [-3.952, 9.124, 5.5], [-5.928, 1.142, 6.263], [-3.953, 4.563, 6.263], [-1.977, 7.984, 6.263], [-1.977, 1.142, 6.263], [-0.002, 4.563, 6.263], [1.973, 7.984, 6.263], [-9.878, 1.142, 6.263], [-7.903, 4.563, 6.263], [-5.928, 7.984, 6.263], [-7.902, -0.0, 7.082], [-5.927, 3.421, 7.082], [-3.952, 6.842, 7.082], [-3.952, -0.0, 7.082], [-1.977, 3.421, 7.082], [-0.001, 6.842, 7.082], [-0.001, -0.0, 7.082], [1.974, 3.421, 7.082], [3.949, 6.842, 7.082], [-5.926, 1.14, 8.637], [-3.951, 4.561, 8.637], [-1.975, 7.982, 8.637], [-1.975, 1.14, 8.637], [-0.0, 4.561, 8.637], [1.975, 7.982, 8.637], [-9.876, 1.14, 8.637], [-7.901, 4.561, 8.637], [-5.926, 7.982, 8.637], [-7.901, 0.0, 9.46], [-5.926, 3.421, 9.46], [-3.95, 6.842, 9.46], [-3.95, 0.0, 9.46], [-1.975, 3.421, 9.46], [-0.0, 6.842, 9.46], [0.0, 0.0, 9.46], [1.975, 3.421, 9.46], [3.95, 6.842, 9.46], [-3.962, 2.286, 10.28], [-1.971, 5.686, 10.302], [0.015, 9.126, 10.306], [0.012, 2.299, 10.314], [1.95, 5.716, 10.306], [3.941, 9.104, 10.311], [-7.9, 2.266, 10.3], [-5.917, 5.708, 10.302], [-3.964, 9.131, 10.316], [-7.87, -0.02, 11.849], [-5.931, 3.422, 11.85], [-3.924, 6.821, 11.845], [-3.947, 0.036, 11.849], [-2.01, 3.4, 11.847], [-0.052, 6.868, 11.853], [-11.904, 0.027, 11.838], [-9.83, 3.446, 11.841], [-7.906, 6.793, 11.841], [-3.958, 2.282, 12.657], [-1.965, 5.69, 12.678], [0.011, 9.116, 12.686], [0.018, 2.297, 12.683], [1.952, 5.716, 12.679], [3.943, 9.1, 12.682], [-7.914, 2.261, 12.672], [-5.923, 5.728, 12.672], [-3.985, 9.14, 12.675], [-5.915, 1.146, 13.46], [-3.959, 4.548, 13.472], [-2.013, 7.991, 13.49], [-1.992, 1.152, 13.499], [-0.008, 4.561, 13.313], [1.964, 7.98, 13.315], [-9.881, 1.142, 13.291], [-7.886, 4.553, 13.493], [-5.939, 7.98, 13.297], [0.446, 8.785, 16.57], [0.359, 11.724, 15.849], [-2.64, 11.648, 16.387], [-5.023, 9.651, 16.357], [-8.206, 8.654, 16.471], [1.882, 14.426, 15.854], [-1.742, 14.554, 15.819], [-5.444, 12.956, 16.488], [-8.154, 11.649, 15.849], [-2.386, 8.049, 15.864], [-5.786, 6.608, 16.53], [-4.189, 16.199, 16.482], [4.598, 15.533, 16.617], [-1.299, 7.096, 19.148], [-0.331, 10.269, 19.144], [-3.485, 9.427, 19.117], [-6.696, 8.609, 19.178], [-9.899, 7.779, 19.189], [0.569, 13.35, 19.022], [-2.606, 12.61, 19.224], [-5.861, 11.704, 19.223], [2.833, 10.954, 18.986], [1.516, 16.496, 19.194], [-1.712, 15.672, 19.029], [-4.948, 14.875, 19.179], [3.677, 14.039, 19.15], [0.485, 6.535, 21.816], [1.397, 9.693, 21.816], [-1.794, 8.903, 21.816], [-4.985, 8.114, 21.816], [-8.176, 7.324, 21.816], [2.308, 12.851, 21.816], [-0.882, 12.061, 21.816], [-4.073, 11.272, 21.816], [-7.264, 10.482, 21.816], [3.22, 16.009, 21.816], [0.029, 15.22, 21.816], [-3.161, 14.43, 21.816], [-6.352, 13.64, 21.816], [-0.148, 8.428, 24.515], [0.764, 11.586, 24.515], [-2.427, 10.797, 24.515], [-5.618, 10.007, 24.515], [-8.808, 9.218, 24.515], [1.676, 14.744, 24.515], [-1.515, 13.955, 24.515], [-4.706, 13.165, 24.515], [3.955, 12.376, 24.515], [-3.338, 7.639, 24.515], [-6.529, 6.849, 24.515], [-3.794, 16.323, 24.515], [4.866, 15.534, 24.515]]}, "structure_relaxed_by_DFT": {"cell_angstrom": [[5.926, 10.264, 0.0], [-11.852, 0.0, 0.0], [0.0, 0.0, 30.015]], "elements": ["O", "O", "O", "O", "O", "O", "O", "O", "O", "Th", "Th", "Th", "Th", "Th", "Th", "Th", "Th", "Th", "O", "O", "O", "O", "O", "O", "O", "O", "O", "O", "O", "O", "O", "O", "O", "O", "O", "O", "Th", "Th", "Th", "Th", "Th", "Th", "Th", "Th", "Th", "O", "O", "O", "O", "O", "O", "O", "O", "O", "O", "O", "O", "O", "O", "O", "O", "O", "O", "Th", "Th", "Th", "Th", "Th", "Th", "Th", "Th", "Th", "O", "O", "O", "O", "O", "O", "O", "O", "O", "In", "In", "In", "In", "In", "In", "In", "In", "In", "In", "In", "In", "In", "In", "In", "In", "In", "In", "In", "In", "In", "In", "In", "In", "In", "In", "In", "In", "In", "In", "In", "In", "In", "In", "In", "In", "In", "In", "In", "In", "In", "In", "In", "In", "In", "In", "In", "In", "In", "In", "In", "In"], "positions_angstrom": [[-3.952, 2.282, 5.5], [-1.977, 5.703, 5.5], [-0.001, 9.124, 5.5], [-0.001, 2.282, 5.5], [1.974, 5.703, 5.5], [3.949, 9.124, 5.5], [-7.902, 2.282, 5.5], [-5.927, 5.703, 5.5], [-3.952, 9.124, 5.5], [-5.928, 1.142, 6.263], [-3.953, 4.563, 6.263], [-1.977, 7.984, 6.263], [-1.977, 1.142, 6.263], [-0.002, 4.563, 6.263], [1.973, 7.984, 6.263], [-9.878, 1.142, 6.263], [-7.903, 4.563, 6.263], [-5.928, 7.984, 6.263], [-7.902, -0.0, 7.082], [-5.927, 3.421, 7.082], [-3.952, 6.842, 7.082], [-3.952, -0.0, 7.082], [-1.977, 3.421, 7.082], [-0.001, 6.842, 7.082], [-0.001, -0.0, 7.082], [1.974, 3.421, 7.082], [3.949, 6.842, 7.082], [-5.926, 1.14, 8.637], [-3.951, 4.561, 8.637], [-1.975, 7.982, 8.637], [-1.975, 1.14, 8.637], [-0.0, 4.561, 8.637], [1.975, 7.982, 8.637], [-9.876, 1.14, 8.637], [-7.901, 4.561, 8.637], [-5.926, 7.982, 8.637], [-7.901, 0.0, 9.46], [-5.926, 3.421, 9.46], [-3.95, 6.842, 9.46], [-3.95, 0.0, 9.46], [-1.975, 3.421, 9.46], [0.0, 6.842, 9.46], [0.0, 0.0, 9.46], [1.975, 3.421, 9.46], [3.95, 6.842, 9.46], [-3.956, 2.284, 10.267], [-1.971, 5.694, 10.282], [0.008, 9.123, 10.283], [0.008, 2.292, 10.285], [1.962, 5.709, 10.285], [3.945, 9.112, 10.287], [-7.9, 2.271, 10.281], [-5.921, 5.704, 10.278], [-3.957, 9.127, 10.289], [-7.875, -0.013, 11.857], [-5.926, 3.422, 11.854], [-3.935, 6.818, 11.853], [-3.954, 0.03, 11.852], [-2.003, 3.407, 11.852], [-0.036, 6.861, 11.86], [-11.882, 0.021, 11.846], [-9.842, 3.436, 11.85], [-7.899, 6.803, 11.851], [-3.952, 2.28, 12.632], [-1.96, 5.693, 12.675], [0.01, 9.106, 12.679], [0.024, 2.297, 12.668], [1.958, 5.712, 12.677], [3.946, 9.101, 12.673], [-7.917, 2.259, 12.657], [-5.923, 5.726, 12.662], [-3.98, 9.137, 12.659], [-5.912, 1.146, 13.464], [-3.954, 4.548, 13.484], [-2.006, 7.979, 13.466], [-1.988, 1.148, 13.471], [-0.002, 4.562, 13.32], [1.972, 7.985, 13.312], [-9.873, 1.144, 13.322], [-7.886, 4.551, 13.482], [-5.931, 7.982, 13.316], [0.266, 8.667, 16.435], [0.372, 11.698, 15.845], [-2.594, 11.335, 16.307], [-5.323, 9.859, 16.328], [-8.346, 8.625, 16.328], [1.868, 14.453, 15.881], [-1.698, 14.487, 15.832], [-5.192, 13.04, 16.35], [-8.064, 11.705, 15.822], [-2.65, 8.007, 15.867], [-5.706, 6.778, 16.317], [-4.127, 16.21, 16.381], [4.689, 15.533, 16.429], [-1.293, 7.166, 18.904], [-0.355, 10.377, 18.915], [-3.502, 9.461, 18.934], [-6.685, 8.569, 18.96], [-9.911, 7.808, 18.969], [0.536, 13.43, 18.839], [-2.66, 12.698, 18.986], [-5.92, 11.702, 18.992], [2.792, 10.953, 18.821], [1.588, 16.502, 18.949], [-1.706, 15.732, 18.827], [-4.988, 14.891, 18.982], [3.674, 14.018, 18.906], [0.521, 6.519, 21.528], [1.433, 9.677, 21.528], [-1.758, 8.888, 21.528], [-4.948, 8.098, 21.528], [-8.139, 7.309, 21.528], [2.345, 12.835, 21.528], [-0.846, 12.046, 21.528], [-4.037, 11.256, 21.528], [-7.228, 10.467, 21.528], [3.256, 15.993, 21.528], [0.066, 15.204, 21.528], [-3.125, 14.414, 21.528], [-6.316, 13.625, 21.528], [-0.112, 8.412, 24.227], [0.8, 11.57, 24.227], [-2.391, 10.781, 24.227], [-5.582, 9.992, 24.227], [-8.772, 9.202, 24.227], [1.712, 14.729, 24.227], [-1.479, 13.939, 24.227], [-4.67, 13.15, 24.227], [3.991, 12.36, 24.227], [-3.302, 7.623, 24.227], [-6.493, 6.833, 24.227], [-3.758, 16.308, 24.227], [4.903, 15.518, 24.227]]}, "notes_on_the_results": {"warnings": ["The first layer's atoms have moved sideways against one another by 0.5 Å in rms, so that layer has turned or rearranged under the rest of the film, and the results are for that structure. In PET-MAD this placing takes 0.24 J/m² to part, against a median of 0.23 for all 16."]}, "run_times": ["search of a film's placings with PET-MAD (133 atoms): 164 s on 16 vCPUs (AMD EPYC).", "r²SCAN+rVV10 relaxation of a slab, 5 runs (52 to 133 atoms): 69 to 777 s each on 16 vCPUs (AMD EPYC, Intel Xeon).", "r²SCAN+rVV10 levels of a slab (133 atoms): 140 s on 16 vCPUs (AMD EPYC)."]}